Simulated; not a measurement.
{"formula": "Li8IrO6", "space_group": "R-3", "property": "electronic permittivity and Born charges", "method": {"name": "HSE06 perturbation theory, with the ions held, on the structure from r²SCAN, in its magnetic order and averaged over that order's domains", "program": "dft", "known_error": "In our tests of HSE06 on 15 magnetic insulators, beside four in which it gave no value or didn't finish, the electronic permittivity was typically 6% from the measured one, and no crystal's mean error was much over 10%, except in two compounds of Eu, whose values were 20 and 51% too high, but no tested crystal had a moment on a 4d or 5d metal."}, "notes": ["The indices and the reflectance, at normal incidence, hold well below the gap and above the vibrations, and the polarisability is by Clausius and Mossotti's relation. A single permittivity is a mean over directions, and the single index and the reflectance follow from the mean electronic permittivity. The principal indices are listed lowest first, and the birefringence is their spread.", "Tensors have x along a and y in the plane of a and b, and a Born tensor is that of the atom at its site's listed position, with a row for each direction of the field. An element's sites are numbered in the structure's order.", "The structure's stability wasn't tested in HSE06.", "The remaining notes are on the crystal's structure and ground state.", "The ground state's two gaps alone don't show whether spin–orbit coupling has inverted the bands.", "The magnetic orders were compared without spin–orbit coupling, which is strong on Ir, and can change which is lowest.", "r²SCAN can choose the wrong magnetic order, or give one to a crystal that really has none."], "caution": "Some of these results are doubtful; see the notes after them.", "structure": {"cell": {"a": 5.387, "c": 14.914}, "sites": [["Li", "6c", 0, 0, 0.3415], ["Li", "18f", 0.0159, 0.3676, 0.8827], ["Ir", "3a", 0, 0, 0], ["O", "18f", 0.0106, 0.3158, 0.0801]], "relaxed_in": "r²SCAN", "starting_structure": "a calculated one from the Materials Project"}, "values": {"electronic_permittivity": 3.65, "refractive_index": 1.91, "principal_refractive_indices": [1.899, 1.899, 1.931], "birefringence": 0.031, "reflectance_below_the_gap": 0.098, "electronic_polarisability_Å3_per_formula_unit": 14.0, "electronic_permittivity_tensor": [[3.61, 0, 0], [0, 3.61, 0], [0, 0, 3.73]], "born_charges_e": [{"site": "Li1", "mean": 1.04, "tensor": [[1.24, -0.02, 0], [0.02, 1.24, 0], [0, 0, 0.66]]}, {"site": "Li2", "mean": 1.05, "tensor": [[0.84, -0.24, -0.05], [-0.26, 1.1, -0.22], [-0.02, -0.02, 1.22]]}, {"site": "Ir", "mean": 3.15, "tensor": [[3.17, -0.01, 0], [0.01, 3.17, 0], [0, 0, 3.09]]}, {"site": "O", "mean": -1.93, "tensor": [[-1.66, 0.52, 0.31], [0.52, -2.17, -0.6], [0.34, -0.6, -1.95]]}]}, "ground_state": {"method": "r²SCAN", "program": "dft", "energy_above_hull_meV_per_atom": 13, "magnetic_order": "antiferromagnetic"}, "notes_on_the_results": {"notes": ["Where the gap without exact exchange is narrow or closed, as it is here, HSE06's electronic permittivity can be far off.", "Spin–orbit coupling may invert the bands, and these values, which leave it out, could then be far off.", "The remaining notes are on the crystal's structure and ground state.", "Without a U, the gap in r²SCAN of a compound with moments on an open d shell can be several times too narrow.", "Spin–orbit coupling takes the ground state's largest spin moment from 0.50 to 0.17 μB."]}, "run_times": {"this_property": ["HSE06 single point (30 atoms, 32 k-points, spin-polarised): 57 s on 16 vCPUs (AMD EPYC).", "HSE06 DFPT permittivity and Born charges with their ground state (30 atoms, 32 k-points, further k-points of its own for the field's response, spin-polarised): 7.8 min on 32 vCPUs (AMD EPYC).", "Together these used 4.4 vCPU-hours."]}}